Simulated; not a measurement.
{"material": "amorphous SiO₂/largely crystalline HfO₂ with an oxide layer of 75% Li and 25% Sc", "family": "dipole layers between amorphous silica and largely crystalline hafnia", "design": {"dopant": "Li", "codopant": "Sc", "share": 25}, "added_cations_1e14_per_cm2": {"Li": 5.44, "Sc": 1.81}, "method": "Learned potentials made this structure. NEP89 quenched the two films, and PET-MAD relaxed them, and then, with every mass set to 25 u, melted the middle of the stack at 5000 K, held it at 3200 K for 4.5 ps, cooled it to 1400 K in 9 ps and then to 100 K, and relaxed it. r²SCAN at 500 eV (PAW, Γ point, dipole correction) then relaxed it for up to 12 steps, towards 0.12 eV/Å. Atoms tagged 0 stayed where the potentials put them, and those tagged 2 moved as one body. The undoped stacks' and crystalline oxides' values were calculated beforehand in the DFT code, with the same PAW files. A threshold shift is the vacuum step of a blank, which is the same stack with a layer of HfO₂, less this stack's.", "check_against_measurements": "This method missed its check: for six elements, differences between mean shifts were 0.32 V off, where 0.25 was allowed and predicting no change gives 0.44. That supports a large change's direction, and not its size. The other quantities are unchecked. No measured shift was compared for Li. Measured with Sc alone, in other stacks: −0.05 V for a whole film of its oxide, with fixed charge taken out (Adachi et al., ECS Transactions 11(4), 157, 2007).", "limits": "There is no silicon channel, gate metal or fixed charge, and the layer was put at the interface by hand. The potentials have no explicit long-range electrostatics. PET-MAD's energies favour large dipoles more than r²SCAN's do, so it probably exaggerates differences between layers. The slab's free faces can set its gap. The melt's height is fixed by an assumed volume for each oxide, which the added thickness mostly repeats.", "note": "This is one small glass. Its step scatters from glass to glass by 0.6 to 1.2 V, depending on the layer, so only the mean of many is a prediction. A state's shares are as the DFT code divides it among the atoms, and another division would give other shares.", "zero_of_the_shifts": "The blank only adds HfO₂ to HfO₂, which should shift nothing, yet its vacuum step lies 0.26 ± 0.05 V from that of the stack with no layer, for an unknown cause. So the zero of these shifts is unsure by about that much, and those from the blank were mostly more negative than the measured ones.", "threshold_shift_of_all_cells_V": {"mean": -0.676, "standard_error": 0.066, "cells": 127, "mean_from_the_stack_with_no_layer": -0.414}, "r2SCAN": {"vacuum_step_hafnia_less_silica_eV": -0.397, "slab_gap_eV": 4.367, "highest_filled_state_shares": {"O": 0.93, "Si": 0.05, "Hf": 0.0, "Sc": 0.0, "Li": 0.02}, "lowest_empty_state_shares": {"O": 0.51, "Si": 0.09, "Hf": 0.35, "Sc": 0.01, "Li": 0.04}, "threshold_shift_V": -1.457, "largest_force_left_eV_per_angstrom": 0.111, "dopants": {"Li": {"effective_coordination_number": 2.9, "oxygen_bond_angstrom": 1.876, "share_of_its_oxygens_on_Si": 0.78, "share_of_its_oxygens_on_Hf": 0.33}, "Sc": {"effective_coordination_number": 4.28, "oxygen_bond_angstrom": 2.041, "share_of_its_oxygens_on_Si": 0.75, "share_of_its_oxygens_on_Hf": 0.25}}, "Si_O_Si_bridges": 42, "oxygens_on_one_Si": 12, "O_O_bonds": 0}, "structure_from_the_learned_potentials": {"cell_angstrom": [10.5, 10.5, 28.0], "elements": "O O O O O O O O O O Si O O Si O Si O Si Si Si O O Si O Si Si O O O O O O O O O Si Si Si Si O O O O Si Si Si Si O O O O O O Si O Si Si Si O Si Si O O O Si O O O O O O O Hf O O Hf O O O Hf Hf O Hf O Hf Hf Hf Hf O Hf O O Hf O O O Hf Hf Hf O O O O O O O O O O O O Hf Hf O Hf Hf O O O Hf O O Hf O O O O O Hf O O O O O O Hf O O Hf O O O O Hf Sc Li O O O O Li O Li Sc Li Li O Li", "tags": "00000010100110011001011100111000000101111111001101010010101110101011111111121122221111221121212211222221111222121122121111112121212212212211222211111111111111", "positions_angstrom": [[5.554, 1.892, 6.353], [6.562, 4.452, 5.845], [10.26, 9.547, 7.79], [0.335, 1.472, 8.909], [4.855, 10.169, 7.717], [3.696, 0.195, 5.377], [10.3, 4.822, 12.72], [0.95, 10.071, 5.463], [2.072, 8.741, 12.517], [6.982, 8.707, 7.818], [5.445, 3.518, 6.647], [3.395, 6.879, 13.796], [4.084, 2.789, 11.882], [2.313, 3.588, 6.281], [0.058, 5.784, 8.056], [3.462, 6.926, 9.472], [2.441, 5.118, 12.368], [0.138, 5.9, 6.441], [1.889, 1.726, 8.513], [3.734, 6.064, 12.428], [4.656, 7.613, 8.622], [1.852, 7.468, 9.392], [2.809, 8.425, 14.001], [7.966, 3.669, 9.678], [2.177, 0.62, 5.837], [10.296, 10.442, 9.119], [6.836, 3.534, 12.011], [2.396, 0.724, 12.121], [9.187, 2.265, 11.624], [8.821, 9.131, 5.76], [3.919, 3.954, 6.189], [5.776, 3.847, 8.237], [0.394, 7.495, 6.092], [2.238, 0.575, 7.445], [6.264, 9.827, 5.577], [7.387, 10.326, 10.623], [7.304, 8.705, 6.205], [2.809, 2.108, 11.36], [1.327, 5.9, 9.061], [9.173, 6.281, 14.466], [8.759, 10.329, 9.702], [6.21, 5.512, 10.264], [3.818, 6.918, 11.045], [1.074, 4.509, 11.778], [7.601, 5.665, 6.287], [6.919, 4.729, 9.041], [6.57, 2.368, 15.19], [7.605, 9.688, 12.098], [7.612, 5.646, 7.909], [2.924, 5.494, 8.817], [9.173, 5.46, 5.84], [0.03, 10.402, 12.918], [2.057, 3.175, 7.828], [10.387, 9.056, 6.248], [0.738, 9.816, 10.405], [5.102, 0.3, 6.233], [6.507, 5.104, 11.826], [5.566, 8.991, 8.583], [0.722, 5.294, 10.409], [1.292, 10.086, 11.969], [7.85, 2.677, 10.991], [7.103, 7.134, 5.75], [5.202, 5.471, 12.696], [1.957, 2.213, 5.414], [9.285, 6.134, 12.897], [1.336, 4.87, 5.931], [6.087, 9.5, 10.019], [7.825, 5.918, 12.236], [1.367, 2.944, 11.61], [9.895, 7.501, 12.264], [2.843, 1.676, 9.781], [6.427, 1.156, 14.13], [4.666, 3.248, 17.205], [10.103, 1.888, 17.053], [8.343, 7.145, 18.857], [1.295, 7.388, 21.091], [6.503, 7.206, 17.013], [8.404, 4.631, 18.77], [8.294, 6.022, 22.567], [10.045, 4.723, 22.196], [4.797, 2.139, 21.094], [4.797, 6.019, 22.563], [10.044, 5.804, 18.458], [8.158, 9.827, 18.394], [1.273, 3.137, 17.393], [8.346, 8.373, 16.959], [6.543, 9.971, 22.193], [6.547, 4.726, 22.194], [8.004, 3.129, 15.216], [6.477, 0.501, 18.426], [6.543, 8.499, 20.801], [1.276, 4.612, 18.763], [1.294, 2.137, 21.095], [1.318, 7.174, 18.875], [1.293, 8.828, 22.616], [8.293, 0.77, 22.57], [4.74, 8.401, 17.408], [10.002, 0.44, 18.441], [10.043, 9.973, 22.194], [3.046, 3.248, 20.81], [10.045, 3.249, 20.808], [8.292, 8.828, 22.613], [4.798, 3.579, 22.62], [3.083, 9.593, 17.038], [1.274, 9.907, 18.728], [4.782, 7.137, 18.994], [4.695, 4.67, 18.689], [4.791, 0.77, 22.566], [10.045, 8.498, 20.804], [3.045, 8.5, 20.804], [2.957, 1.923, 17.04], [8.294, 7.387, 21.089], [3.011, 5.762, 18.497], [10.112, 9.597, 16.873], [4.794, 7.387, 21.089], [3.046, 4.723, 22.196], [1.295, 1.897, 18.993], [1.295, 6.018, 22.564], [6.625, 1.782, 16.801], [6.58, 5.774, 18.495], [10.084, 7.139, 16.903], [2.93, 4.419, 16.791], [1.332, 8.499, 17.206], [3.176, 7.056, 16.932], [8.296, 3.58, 22.62], [6.113, 9.745, 16.635], [10.042, 5.97, 20.608], [5.179, 3.187, 15.234], [8.295, 2.136, 21.096], [4.841, 1.897, 18.854], [1.294, 3.577, 22.623], [3.037, 0.721, 20.609], [6.569, 4.266, 17.186], [3.045, 5.972, 20.61], [10.04, 0.721, 20.61], [3.038, 0.514, 18.505], [4.794, 8.827, 22.617], [6.542, 0.721, 20.61], [8.362, 3.183, 17.329], [4.825, 9.843, 18.85], [1.292, 0.768, 22.568], [6.546, 5.971, 20.606], [6.547, 3.25, 20.806], [3.043, 9.974, 22.194], [6.118, 9.788, 14.622], [9.193, 4.546, 15.022], [1.59, 8.289, 15.076], [4.174, 9.226, 14.352], [10.086, 4.375, 16.818], [7.996, 8.938, 14.951], [10.45, 1.836, 12.673], [8.23, 1.832, 18.918], [3.358, 5.81, 15.491], [9.06, 9.099, 13.235], [0.182, 6.94, 15.138], [5.597, 2.08, 12.458], [6.871, 1.372, 10.701], [0.781, 7.801, 11.014]]}, "structure_after_r2SCAN": {"cell_angstrom": [10.5, 10.5, 28.0], "elements": "O O O O O O O O O O Si O O Si O Si O Si Si Si O O Si O Si Si O O O O O O O O O Si Si Si Si O O O O Si Si Si Si O O O O O O Si O Si Si Si O Si Si O O O Si O O O O O O O Hf O O Hf O O O Hf Hf O Hf O Hf Hf Hf Hf O Hf O O Hf O O O Hf Hf Hf O O O O O O O O O O O O Hf Hf O Hf Hf O O O Hf O O Hf O O O O O Hf O O O O O O Hf O O Hf O O O O Hf Sc Li O O O O Li O Li Sc Li Li O Li", "tags": "00000010100110011001011100111000000101111111001101010010101110101011111111121122221111221121212211222221111222121122121111112121212212212211222211111111111111", "positions_angstrom": [[5.554, 1.892, 6.353], [6.562, 4.452, 5.845], [10.26, 9.547, 7.79], [0.335, 1.472, 8.909], [4.855, 10.169, 7.717], [3.696, 0.195, 5.377], [10.296, 5.053, 12.722], [0.95, 10.071, 5.463], [2.204, 8.897, 12.388], [6.982, 8.707, 7.818], [5.445, 3.518, 6.647], [3.496, 7.166, 13.723], [4.061, 2.974, 11.806], [2.313, 3.588, 6.281], [0.058, 5.784, 8.056], [3.455, 6.923, 9.43], [2.42, 5.278, 12.507], [0.138, 5.9, 6.441], [1.889, 1.726, 8.513], [3.738, 6.197, 12.438], [4.656, 7.613, 8.622], [1.867, 7.491, 9.273], [2.944, 8.729, 13.896], [7.986, 3.699, 9.675], [2.177, 0.62, 5.837], [10.296, 10.442, 9.119], [6.833, 3.636, 11.978], [2.377, 0.875, 12.152], [9.201, 2.371, 11.672], [8.821, 9.131, 5.76], [3.919, 3.954, 6.189], [5.776, 3.847, 8.237], [0.394, 7.495, 6.092], [2.238, 0.575, 7.445], [6.264, 9.827, 5.577], [7.379, 10.373, 10.649], [7.304, 8.705, 6.205], [2.783, 2.24, 11.363], [1.336, 5.909, 9.039], [9.337, 7.02, 14.057], [8.78, 10.325, 9.76], [6.213, 5.563, 10.229], [3.767, 6.948, 11.001], [1.099, 4.642, 11.838], [7.601, 5.665, 6.287], [6.919, 4.729, 9.041], [6.622, 2.938, 15.003], [7.517, 9.801, 12.168], [7.612, 5.646, 7.909], [2.929, 5.482, 8.802], [9.173, 5.46, 5.84], [0.032, 10.424, 12.814], [2.057, 3.175, 7.828], [10.387, 9.056, 6.248], [0.834, 9.886, 10.336], [5.102, 0.3, 6.233], [6.501, 5.203, 11.8], [5.566, 8.991, 8.583], [0.791, 5.336, 10.416], [1.329, 10.196, 11.904], [7.865, 2.742, 11.012], [7.103, 7.134, 5.75], [5.21, 5.6, 12.669], [1.957, 2.213, 5.414], [9.341, 6.408, 12.567], [1.336, 4.87, 5.931], [6.099, 9.534, 10.009], [7.819, 6.012, 12.22], [1.362, 3.077, 11.681], [9.83, 7.645, 11.678], [2.81, 1.733, 9.804], [6.486, 1.645, 14.032], [4.719, 3.927, 17.015], [10.151, 2.612, 16.836], [8.381, 7.881, 18.668], [1.34, 8.149, 20.88], [6.542, 7.864, 16.815], [8.447, 5.364, 18.53], [8.34, 6.783, 22.356], [10.09, 5.484, 21.985], [4.842, 2.9, 20.884], [4.842, 6.78, 22.353], [10.086, 6.524, 18.252], [8.229, 10.572, 18.29], [1.318, 3.858, 17.186], [8.359, 9.099, 16.866], [6.588, 10.732, 21.982], [6.593, 5.487, 21.983], [8.025, 3.764, 14.985], [6.538, 1.203, 18.249], [6.589, 9.26, 20.591], [1.307, 5.344, 18.545], [1.339, 2.898, 20.885], [1.367, 7.91, 18.652], [1.339, 9.589, 22.406], [8.338, 1.531, 22.36], [4.791, 9.11, 17.162], [10.054, 1.186, 18.249], [10.088, 10.734, 21.984], [3.091, 4.009, 20.599], [10.09, 4.01, 20.597], [8.337, 9.589, 22.403], [4.844, 4.34, 22.41], [3.104, 10.282, 16.824], [1.316, 10.638, 18.522], [4.824, 7.88, 18.785], [4.749, 5.382, 18.494], [4.837, 1.53, 22.355], [10.09, 9.26, 20.593], [3.09, 9.261, 20.593], [2.988, 2.611, 16.838], [8.34, 8.148, 20.878], [3.068, 6.483, 18.305], [10.136, 10.315, 16.697], [4.839, 8.148, 20.879], [3.091, 5.484, 21.986], [1.327, 2.636, 18.785], [1.341, 6.779, 22.354], [6.717, 2.446, 16.626], [6.603, 6.472, 18.29], [10.092, 7.84, 16.698], [2.996, 5.096, 16.62], [1.345, 9.211, 17.002], [3.285, 7.718, 16.728], [8.341, 4.341, 22.41], [6.287, 10.381, 16.45], [10.087, 6.731, 20.398], [5.224, 3.744, 15.044], [8.34, 2.897, 20.885], [4.896, 2.621, 18.647], [1.34, 4.338, 22.413], [3.083, 1.482, 20.399], [6.597, 4.961, 16.968], [3.09, 6.733, 20.399], [10.086, 1.482, 20.4], [3.078, 1.213, 18.292], [4.84, 9.588, 22.406], [6.587, 1.482, 20.399], [8.401, 3.899, 17.104], [4.869, 10.569, 18.601], [1.337, 1.529, 22.358], [6.592, 6.732, 20.396], [6.593, 4.011, 20.596], [3.089, 10.735, 21.984], [6.297, 10.23, 14.383], [9.266, 5.147, 14.758], [1.678, 8.737, 14.917], [4.316, 9.517, 14.277], [10.133, 5.111, 16.556], [8.084, 9.398, 14.828], [10.401, 1.858, 12.775], [8.287, 2.592, 18.714], [3.557, 6.392, 15.426], [9.104, 9.078, 13.156], [0.311, 7.33, 15.075], [5.561, 2.284, 12.406], [6.901, 1.433, 10.693], [0.886, 7.985, 10.807]]}, "run_times": ["melt and quench of 2 cells with the learned potential PET-MAD, 64 runs (158 atoms): 2,094 to 6,253 s each on 4 vCPUs (AMD EPYC, Intel Xeon).", "r²SCAN relaxation, 127 runs (158 atoms): 86 to 1,004 s each on 16 vCPUs (AMD EPYC, Intel Xeon).", "HSE06 single point, 4 runs (158 atoms): 359 to 595 s each on 16 vCPUs (AMD EPYC, Intel Xeon)."]}